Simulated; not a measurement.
{"formula": "BaAg2SiSe4", "space_group": "I222", "property": "lattice thermal conductivity", "of": {"temperature_K": 600}, "method": {"name": "the phonons' Boltzmann equation with three-phonon, four-phonon and isotope scattering, and wave-like tunnelling between branches, on forces from r²SCAN+rVV10", "program": "The DFT code, phono3py 4.13 and FourPhonon 1.3, with our own scripts for the force constants", "known_error": "In our tests near 300 K, some in PBEsol, crystals that were too anharmonic for this method or had imaginary modes came out at 0.3 to 4 times the measured value."}, "notes": ["The crystal is taken as perfectly ordered, and any mixing of its elements on one kind of site, as in a solid solution, would usually lower the conductivity, and greatly if their masses differ widely.", "Wavevectors q are in the reciprocal axes of the conventional cell.", "The remaining notes are on the crystal's structure and ground state.", "r²SCAN+rVV10 puts Cu's and Ag's filled d levels too high, so such a compound's gap is typically 0.6 to 1.1 eV too narrow, and can close."], "caution": "Some of these results are doubtful; see the notes after them.", "structure": {"cell": {"a": 7.004, "b": 7.204, "c": 8.172}, "sites": [["Ag", "4i", 0, 0, 0.3116], ["Ba", "2b", 0.5, 0, 0], ["Si", "2d", 0, 0.5, 0], ["Se", "8k", 0.1869, 0.3115, 0.8436]], "relaxed_in": "r²SCAN+rVV10", "starting_structure": "a calculated one, made by putting other elements into a structure from the Materials Project or the Crystallography Open Database and relaxing it with the learned potential PET-OMat"}, "values": {"conductivity_W_per_m_K": null}, "ground_state": {"method": "r²SCAN+rVV10", "program": "dft", "energy_above_hull_meV_per_atom": 0, "magnetic_order": "none"}, "notes_on_the_results": {"notes": ["The conductivity isn't settled, since at 600 K the calculated widths of its phonons are on average 23.8% of their frequencies, counting none as over 100%, and we trust this perturbation theory only up to 8%. Without four-phonon scattering, whose calculated rates are unsure once they are so high, the mean width would be 7.9%. The fitted force constants give no imaginary phonon.", "The solution itself came to 0.39 W/(m K), as a mean over directions. That and the figures below may be far off, and count as no values. In our tests, crystals that were too anharmonic mostly came out at 0.4 to 0.9 times their measured conductivities, but CuI at 4 times. The force constants were fitted to the forces in 178 randomly displaced supercells, with Born charges found by perturbation theory with r²SCAN.", "By direction, the solution came to 0.54 W/(m K) along a, 0.30 along b and 0.31 along c.", "The heat capacity is 1.58 MJ/(m³ K). In displacements as large as classical thermal motion's, the cubic forces are 29% of the harmonic ones. The strongest bonds set that figure, which says little of a loosely held atom. Over all the modes, most of which carry little heat, the phonons' widths are on average 23.8% of their frequencies, and would be 7.9% without four-phonon scattering. Four-phonon collisions make 37% of the scattering of those that carry the heat.", "Half of the heat is carried by phonons below 26 cm⁻¹, and nine tenths below 131, in a spectrum that reaches 428 and whose widest gap runs from 228 to 401. Half is carried by free paths of over 3.9 nm, in modes that hold 0.68% of the heat capacity. Half is carried by phonons that are faster than 1.5 km/s, and half by those that live longer than 2.4 ps. These medians follow whichever modes still carry the heat, so more scattering can raise them.", "By frequency, in steps of 20 cm⁻¹ from zero, the shares of the heat are 33, 30, 5, 10, 4, 5, 6 and 3%, with 5% above 160. By branch, counted from the lowest at each wavevector, the first 6 carry 21, 28, 13, 1, 1 and 2%, and the other 18 together 34%.", "These are the 8 modes with the largest shares of the heat on this mesh of 1,458 wavevectors, each with its number of equivalent wavevectors, its frequency, speed and lifetime, and their joint share: branch 3 at q = (1/9, 0, 0), ×2, 22 cm⁻¹, 4.0 km/s, 6.4 ps, 3.1%; branch 2 at q = (1/9, 1/9, 1/9), ×8, 16 cm⁻¹, 1.7 km/s, 10 ps, 2.6%; branch 2 at q = (0, 0, 1/9), ×2, 8 cm⁻¹, 1.6 km/s, 38 ps, 2.5%; branch 3 at q = (1/9, 0, 1/9), ×4, 25 cm⁻¹, 3.6 km/s, 3.8 ps, 2.3%; branch 2 at q = (1/9, 1/9, 0), ×4, 13 cm⁻¹, 1.7 km/s, 15 ps, 2.0%; branch 2 at q = (0, 1/9, 1/9), ×4, 13 cm⁻¹, 1.8 km/s, 12 ps, 1.9%; branch 1 at q = (1/9, 0, 0), ×2, 8 cm⁻¹, 1.8 km/s, 19 ps, 1.8%; branch 2 at q = (1/9, 0, 1/9), ×4, 14 cm⁻¹, 1.9 km/s, 9.8 ps, 1.7%. The modes nearest Γ also stand for the longer waves that the mesh misses, so their shares, and those of the lowest frequencies, depend on the mesh. The four-phonon rates are sampled at random, so the lifetime and share of a mode that is scattered mostly that way can be far off.", "It would be 43% higher without four-phonon scattering, 1% higher with one isotope of each element, and the same by relaxation times. Tunnelling between modes gives 53% of it, or 0.20 W/(m K), which is left out of the shares of the heat above. Our own correction for the longest sound waves, which phono3py's mesh samples poorly, gives 6% of the conductivity. In grains of 100 nm, whose walls scatter every phonon, it is 0.37 W/(m K), or 95% as much. That includes 0.20 W/(m K) of tunnelling, which was calculated again with the walls' scattering added to the modes' widths. Of the heat in those grains, tunnelling aside, half is carried below 28 cm⁻¹ and nine tenths below 133, and the lowest three branches carry 59%. With tunnelling, the conductivity within such a grain is 0.52 W/(m K) along a, 0.29 along b and 0.29 along c. Tunnelling isn't calculated again for the mean values without four-phonon scattering and with one isotope of each element, but is held at 0.20 W/(m K).", "By the fitted force constants, the lowest optical mode at Γ is 35 cm⁻¹, with 41% of its kinetic energy on Ba, 35% on Se and 24% on Ag; and the lowest mode of the waves that double the cell, at the zone-boundary point q = (0, 0, 1), is 29 cm⁻¹, moving the atoms mostly along c, with 100% of its kinetic energy on Ag. Under 40 cm⁻¹ the fit can be off by tens of cm⁻¹, and can hide a weak instability. A mode can be low because its atoms are heavy, so these shares needn't show which atom is held most loosely.", "At 600 K its phonons are strongly damped. Heat then also shifts their frequencies, which is left out, and can change the value by a third or more.", "A separate calculation of its harmonic spectrum, by frozen waves, found no imaginary mode at its own wavevectors."]}, "run_times": {"this_property": ["Drawing of randomly displaced supercells: 2 s on 4 vCPUs (AMD EPYC).", "r²SCAN+rVV10 single point, 138 runs: from 6 s (40 atoms, 6 k-points) to 20 s (40 atoms, 16 k-points) on 16 vCPUs (AMD EPYC), summing to 28 min.", "r²SCAN+rVV10 single point, 44 runs (24 atoms): from 19 s (9 k-points) to 28 s (12 k-points) on 4 vCPUs (AMD EPYC), summing to 17 min.", "r²SCAN DFPT permittivity and Born charges with their ground state (8 atoms, 108 k-points, further k-points of its own for the field's response): 34 s on 16 vCPUs (AMD EPYC).", "phono3py and FourPhonon, phonon Boltzmann transport with three-phonon scattering and randomly sampled four-phonon processes, after a fit of force constants to given forces (8 atoms, 1,458 three-phonon q-points): 4.3 min on 16 vCPUs (AMD EPYC).", "Together these used 9.8 vCPU-hours."]}}